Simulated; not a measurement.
{"title": "The binding of Ta–F pairs in Cu", "host": {"structure": "face-centred cubic", "space_group": "Fm-3m (225)", "sites_in_the_supercell": 108, "its_shortest_side_Å": 10.7}, "method": "Plane-wave PAW DFT in VASP 6.6.1, at 0 K and with no zero-point energy, in one periodic supercell of the ideal crystal. The learned potential PET-MAD proposed starts, and r²SCAN relaxed them. PBEsol and RPBE are single points on those structures, scaled to each one's own volume, and might themselves prefer others. All three share r²SCAN's corrections for a denser k-mesh and for elastic images. Relaxations were at a fixed lattice, at 420 eV on a 2×2×2 shifted mesh. The pairs' began shaken, and any symmetry that they nearly ended with was then made exact. The guests' values are from final single points at 500 eV, on a 4×4×4 shifted mesh, with Gaussian smearing of 0.2 eV extrapolated to none. The denser mesh is 6×6×6 shifted, with r²SCAN's density held, so VASP warns of its stress and forces, which aren't used. The potential relaxed 27 placings of the pair, and r²SCAN 4 of those: the nearest few, and the potential's lowest. So a lower form, or a bound one further apart, can have been missed. Sites are compared without the correction for images, with a replaced atom going to the bulk. Alone, Ta was relaxed with spin. No lone moment over 0.15 μB lasted, and the pairs ran without spin. A run with spin began with a few cycles of PBEsol+U, which aren't meant to converge, so that its moments started full. No value has a U.", "definitions": "A binding energy is the total energy of the two lone guests' cells, less that of the pair's cell and the perfect one, so it's positive where they attract. It's corrected for each cell's elastic energy with its periodic images, by point dipoles in an anisotropic continuum, from r²SCAN's stresses and stiffness in all three methods. Each guest is on the site that r²SCAN found lowest for it alone, of those listed as tried, and may shift in a pair. Only the lowest place of each sort is given, and another, such as a second kind of void, can lie within 0.03 eV. The host lacks only the atoms that the guests replace. No further vacancy, antisite or third guest takes part, and nothing precipitates, though any of those may lie far lower. Spins are collinear, with no spin–orbit coupling. A relaxation volume is that by which the free crystal would swell, and a moment is that in the atom's own sphere. A guest's neighbours are the host's atoms up to 0.35 Å beyond its nearest. A lone guest's offset of under 0.1 Å from its site may only be left from a shaken start.", "lab_check": "Pairs of two substitutional guests narrowly missed one of our marks against measurements. For five first-neighbour pairs of In in Cu and Ag, measured by perturbed angular correlation (tabulated by Baumvol et al., Phys. Rev. B 22, 5115), r²SCAN's mean error is 0.032 eV, or 29% of their mean binding, where the mark was 30%. But its mean error in their differences is 78% of the mean difference, where the mark was 70%. The sign is right in those five, and in five of six others of In in Ag (measured by Sternik and Królas). The sixth, In–Mn, attracts in the lab, while r²SCAN finds next to no binding. No other host, and no non-metal guest, was checked.", "known_errors": "The cell's size is probably the largest error. Going from 108 to 256 atoms moved r²SCAN's binding energy of the closest pair by 0.004 eV (2%) for Al–Al in Cu and 0.005 (10%) for Cu–Cu in Al, but by 0.08 (48%) for Ti–O in Al, whose greatest fell by 0.06 (60%). So one of under about 0.1 eV may be the cell's, even where the methods agree. Relaxing at the coarser settings can leave 0.02 eV, which is 20% of a weak binding of 0.1 eV. In five cases, denser meshes moved r²SCAN's by up to 0.024 eV (at most 14% of a case's largest), and the other two methods', with the shared correction, by up to 0.04 (at most 42%). In two, a higher cutoff with harder datasets moved them by up to 0.008 eV (5%). Those tests moved a lone guest's relaxation volume by up to 1.3 Å³ (20%). A harder search with the same potential, from another seed, found no lower pair in 6 of 6 cases. All these tests were in Al or Cu, but for one of the self-consistent mesh in Mo. Halving the smearing moves a binding energy by 0.005 eV on average (5% of a weak one), and by up to 0.025. No second code has repeated these values.", "host's_volume_per_atom_Å³": {"r²SCAN": 11.39, "PBEsol": 11.31, "RPBE": 12.41}, "lone_guests_in_r²SCAN": {"Ta": {"site": "in place of Cu", "neighbours_Å": "12 Cu at 2.59", "off_its_site_Å": 0.0, "Bader_charge": 1.16, "moment_μB": 0.0, "relaxation_volume_Å³": 7.9, "principal_elastic_dipoles_eV": [8.1, 8.1, 8.1]}, "F": {"site": "in place of Cu", "other_sites_tried_eV_above_it": {"between the sites": 0.93}, "neighbours_Å": "1 Cu at 2.26, 2 Cu at 2.35, 1 Cu at 2.45, 2 Cu at 2.49", "off_its_site_Å": 0.36, "Bader_charge": -0.75, "relaxation_volume_Å³": 0.9, "principal_elastic_dipoles_eV": [0.8, 0.9, 1.0]}}, "pairs": [{"distance_Å": 2.01, "binding_energy_eV": {"r²SCAN": 0.582, "PBEsol": 0.58, "RPBE": 0.579}, "of_which_the_corrections_eV": {"for_images": 0.011, "to_the_densest_mesh": 0.001}, "r²SCAN": {"their_sites'_distance_Å": 2.53, "shared_neighbours": 4, "change_in_relaxation_volume_Å³": 0.9, "host's_largest_move_Å": 0.21, "Ta": {"neighbours_Å": "1 Cu at 2.58, 1 Cu at 2.59, 2 Cu at 2.61, 2 Cu at 2.63, 4 Cu at 2.64, 1 Cu at 2.70", "off_its_site_Å": 0.18, "Bader_charge": 1.39}, "F": {"neighbours_Å": "1 Cu at 2.45, 1 Cu at 2.49, 1 Cu at 2.55, 2 Cu at 2.62, 1 Cu at 2.66, 1 Cu at 2.68, 1 Cu at 2.71", "off_its_site_Å": 0.37, "Bader_charge": -0.74}}}, {"distance_Å": 4.18, "binding_energy_eV": {"r²SCAN": -0.041, "PBEsol": -0.051, "RPBE": -0.031}, "of_which_the_corrections_eV": {"for_images": 0.005, "to_the_densest_mesh": -0.01}, "r²SCAN": {"their_sites'_distance_Å": 3.57, "shared_neighbours": 0, "change_in_relaxation_volume_Å³": 0.9, "host's_largest_move_Å": 0.07, "Ta": {"neighbours_Å": "4 Cu at 2.58, 8 Cu at 2.59", "off_its_site_Å": 0.01, "Bader_charge": 1.15}, "F": {"neighbours_Å": "4 Cu at 2.22", "off_its_site_Å": 0.6, "Bader_charge": -0.75}}}, {"distance_Å": 4.44, "binding_energy_eV": {"r²SCAN": 0.077, "PBEsol": 0.072, "RPBE": 0.076}, "of_which_the_corrections_eV": {"for_images": 0.003, "to_the_densest_mesh": -0.001}, "r²SCAN": {"their_sites'_distance_Å": 4.37, "shared_neighbours": 1, "change_in_relaxation_volume_Å³": 0.0, "host's_largest_move_Å": 0.07, "Ta": {"neighbours_Å": "1 Cu at 2.57, 1 Cu at 2.58, 8 Cu at 2.59, 2 Cu at 2.60", "off_its_site_Å": 0.01, "Bader_charge": 1.17}, "F": {"neighbours_Å": "1 Cu at 2.20, 1 Cu at 2.29, 2 Cu at 2.40, 1 Cu at 2.43, 1 Cu at 2.51", "off_its_site_Å": 0.43, "Bader_charge": -0.75}}}], "greatest_binding_energy_of_these_eV": {"r²SCAN": 0.582, "PBEsol": 0.58, "RPBE": 0.579}, "the_methods'_agreement": {"the_closest_form": "attracts in r²SCAN, PBEsol and RPBE", "each_method's_lowest_form": "attracts in r²SCAN, PBEsol and RPBE", "methods_that_prefer_another_form_than_r²SCAN's_by_over_0.02_eV": "none"}, "pairing_constant": {"about": "The number of pairs over the product of the lone guests' numbers, all three counted per host atom, in a dilute solution at equilibrium. It's summed over the listed forms that bind, each by its number of orientations, and has no vibrational or magnetic entropy, so it's good only to an order of magnitude at best. It's less sure where a lone guest rattles on its site, as F does in Cu, whose 24 orientations could as well count as one. The guests may not move fast enough to reach it.", "log10_at_100_°C": {"r²SCAN": 7.9, "PBEsol": 7.8, "RPBE": 7.8}, "log10_at_400_°C": {"r²SCAN": 4.4, "PBEsol": 4.3, "RPBE": 4.3}}, "atoms_near_r²SCAN's_lowest_pair_Å": "Ta 0.00 0.00 0.00; F 1.39 -1.44 -0.13; Cu -0.21 -1.74 -1.96; Cu 1.74 0.21 -1.96; Cu -0.16 -3.47 0.00; Cu 1.70 1.94 0.00; Cu -1.94 -1.71 0.00; Cu 1.72 0.19 1.94; Cu -0.19 -1.73 1.95; Cu 3.46 0.15 0.00; Cu -1.92 0.11 -1.81; Cu -1.92 0.11 1.81; Cu -0.11 1.92 -1.81; Cu -0.12 1.92 1.81; Cu 1.67 -3.49 -1.83; Cu -1.91 1.91 0.00; Cu 3.48 -1.67 -1.83; Cu 1.66 -3.47 1.81; Cu 3.46 -1.66 1.81; Cu 3.44 -3.44 0.00", "doubts": ["Some of these results are doubtful; see the notes after them."], "notes_on_the_results": {"doubts": ["r²SCAN's binding energy is still +0.08 eV in the farthest form, so further shells, and the guests' periodic images, may matter too."]}, "run_times": ["a reference's energy against its size, by r²SCAN in VASP (1 atoms): 138 s on 32 vCPUs (AMD EPYC).", "a reference's energy against its size, by PBEsol in VASP (1 atoms): 50 s on 32 vCPUs (AMD EPYC).", "a reference's energy against its size, by RPBE in VASP (1 atoms): 55 s on 32 vCPUs (AMD EPYC).", "a relaxation by r²SCAN at the quick settings, in VASP, 10 runs (108 to 109 atoms): 539 to 6,964 s each on 32 vCPUs (AMD EPYC, Intel Xeon).", "the strained host, for its stiffness, by r²SCAN in VASP, 6 runs (1 atoms): 391 to 592 s each on 32 vCPUs (AMD EPYC).", "tests of the perfect cell for a distortion and a moment, by r²SCAN in VASP (108 atoms): 4,659 s on 32 vCPUs (AMD EPYC).", "a single point by r²SCAN at the final settings, and on a denser mesh with its density held, in VASP, 9 runs (108 to 109 atoms): 1,331 to 17,147 s each on 32 vCPUs (AMD EPYC, Intel Xeon).", "a search with the learned potential PET-MAD, 6 runs: 27 to 127 s each on 8 vCPUs (AMD EPYC, Intel Xeon).", "a single point by PBEsol at the final settings, in VASP, 6 runs (108 atoms): 366 to 2,896 s each on 32 vCPUs (AMD EPYC, Intel Xeon).", "a single point by RPBE at the final settings, in VASP, 6 runs (108 atoms): 449 to 4,964 s each on 32 vCPUs (AMD EPYC, Intel Xeon)."]}